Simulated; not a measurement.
{"formula": "Zr6InSb2", "space_group": "P-62m", "property": "electric field gradients and quadrupole couplings", "method": {"name": "r²SCAN", "program": "dft", "known_error": "In our tests on 74 crystals, 83 quadrupole couplings of various elements lay typically 10% from the measured ones, and within 25% four times in five, though small ones can be far off."}, "notes": ["The gradients are for atoms at rest. Vzz is the tensor's principal value of largest size. A coupling is the size of eQVzz/h, for the isotope's tabulated quadrupole moment Q (Stone, IAEA, INDC(NDS)-0833, 2021). A site's number counts its element's sites in the structure's order.", "Spin–orbit coupling is left out, which can move the gradients at and beside In and Sb. In our tests it moved some heavy elements' by next to nothing, and Bi's in Bi₂Se₃ by over half."], "caution": "Some of these results are doubtful; see the notes after them.", "values": {"sites": {"Zr1": {"Vzz_1e21_V_per_m2": -7.23, "asymmetry": 0.5, "isotope": "91Zr", "quadrupole_coupling_size_MHz": 30.8, "highest_NQR_line_MHz": 8.83}, "Zr2": {"Vzz_1e21_V_per_m2": -2.37, "asymmetry": 0.73, "isotope": "91Zr", "quadrupole_coupling_size_MHz": 10.1, "highest_NQR_line_MHz": 2.79}, "In": {"Vzz_1e21_V_per_m2": -8.03, "asymmetry": 0.0, "isotope": "115In", "quadrupole_coupling_size_MHz": 150, "highest_NQR_line_MHz": 25.0}, "Sb": {"Vzz_1e21_V_per_m2": 5.38, "asymmetry": 0.0, "Vzz_axis": "along c", "isotope": "121Sb", "quadrupole_coupling_size_MHz": 70.6, "highest_NQR_line_MHz": 21.2}}}, "structure": {"cell": {"a": 7.734, "c": 3.986}, "sites": [["Zr", "3f", 0.4088, 0, 0], ["Zr", "3g", 0.7437, 0, 0.5], ["In", "1a", 0, 0, 0], ["Sb", "2d", "1/3", "2/3", 0.5]], "relaxed_in": "r²SCAN", "starting_structure": "a calculated one from the Alexandria database"}, "ground_state": {"method": "r²SCAN", "program": "dft", "energy_above_hull_meV_per_atom": 30, "magnetic_order": "none"}, "notes_on_the_results": {"notes": ["By Löwdin's projections, Sb's p orbital along the axis of Vzz holds 1.24 electrons, and the two across it 1.27 each on average. These counts move charge from anions to cations, so they compare only between sites with like neighbours, and to about 0.03 electron. In our tests an imbalance of under 0.2 electron followed the gradient poorly.", "At Zr1, Zr2 and In, a coarser mesh of k-points may change the gradient by up to a quarter, or by 0.04 × 10²¹ V/m² where it is small."]}, "run_times": {"this_property": ["r²SCAN single point with electric field gradients (9 atoms, 2,541 k-points): 19 s on 16 vCPUs (AMD EPYC).", "r²SCAN single point with electric field gradients (9 atoms, 1,296 k-points): 35 s on 4 vCPUs (AMD EPYC).", "r²SCAN single point (9 atoms, 637 k-points): 33 s on 4 vCPUs (AMD EPYC).", "Together these used 9.6 vCPU-minutes."]}}